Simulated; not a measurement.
{"material": "amorphous As₅₀Ga₇S₄₃", "family": "chalcogenide glasses", "design": {"Ge": 0, "As": 50, "Sb": 0, "Si": 0, "Ga": 7, "chalcogens": {"S": 100}}, "nominal_atomic_percent": {"As": 50, "Ga": 7, "S": 43.0}, "method": "A learned potential (a NEP fitted to r²SCAN-D3) cooled 16 melts of about 400 atoms from 1400 K at 0.5 K/ps in LAMMPS. The melts were cooled under 0.1 GPa, which was then released. The densities and neighbours are the potential's, at 300 K, over the 16 that stayed amorphous. The mean coordination counts an atom's neighbours, which lie within 1.18 times the sum of the covalent radii. The neighbours are counted in the same way. The rest are means over small cells, which the potential quenched faster. r²SCAN-D3 in the DFT code relaxed the atoms without spin, in a cell whose volume the potential had set, and HSE06 was run on the result. A gap lies between a cell's highest filled and lowest empty levels at Γ. The gap without tail states leaves about four orbitals per hundred atoms out of each band. The formation energy is from the elements' crystals, with no correction. The quench is many orders of magnitude faster than any real melt's, and the glass has no hydrogen or pores, so a deposited film may be denser or lighter. This composition may crystallise or unmix when it is really melted. In tests r²SCAN-D3 lowered the potential's resting cells by 20 to 75 meV/atom, so the potential's structures are approximate.", "check_against_measurements": {"summary": "This method's density was compared with 44 bulk chalcogenide glasses. It was 5% low on average and 12% low at worst, and a change between any two was off by 4.4% (root mean square). Between like glasses of one series it did no better than keeping the volume of an atom constant. The error follows the composition, for a reason that is unchecked. Ge–As–Se glasses with at most 25% Ge and at least 60% Se were 6 to 10% too light and GeS₂ 12%, while selenides with 33 to 40% Ge were within 2%, glasses with Ga within about 3%, and tellurides 0 to 5% too light. The number density is the same quantity over the known mean mass, so it has the same errors. No deposited film was compared, and nor was any gap, formation energy or coordination number.", "properties": {"density": {"bar": "met", "least_change_taken_as_resolved": "13%"}, "number density": {"bar": "met", "least_change_taken_as_resolved": "13%"}}}, "density_g_per_cm3": {"mean": 3.56, "standard_error": 0.011}, "atoms_per_nm3": {"mean": 38.202, "standard_error": 0.113}, "mean_coordination": {"mean": 2.662, "standard_error": 0.003}, "formation_energy_ev_per_atom": {"mean": -0.117, "standard_error": 0.007}, "r2scan_gap_ev": {"mean": 0.683, "standard_error": 0.066}, "r2scan_gap_without_tail_states_ev": {"mean": 1.596, "standard_error": 0.063}, "hse06_gap_ev": {"mean": 1.041, "standard_error": 0.091}, "hse06_gap_without_tail_states_ev": {"mean": 2.065, "standard_error": 0.069}, "each_glass_density_g_per_cm3": [3.51, 3.589, 3.528, 3.572, 3.528, 3.597, 3.545, 3.544, 3.528, 3.569, 3.606, 3.595, 3.616, 3.464, 3.565, 3.612], "neighbours": {"As": {"As": {"number": 1.796, "distance_angstrom": 2.523}, "Ga": {"number": 0.009, "distance_angstrom": 2.507}, "S": {"number": 1.204, "distance_angstrom": 2.274}}, "Ga": {"As": {"number": 0.065, "distance_angstrom": 2.507}, "S": {"number": 3.929, "distance_angstrom": 2.308}}, "S": {"As": {"number": 1.4, "distance_angstrom": 2.274}, "Ga": {"number": 0.64, "distance_angstrom": 2.308}, "S": {"number": 0.002, "distance_angstrom": 2.094}}}, "small_cells": {"asked": 6, "relaxed": 6, "with_hse06": 6, "whose_relaxation_ended_early": 0, "with_crystalline_order": 0}, "run_times": ["a learned potential's quench at 0.5 K/ps in LAMMPS, 4 melts to a run, 4 runs (400 atoms): 8,816 to 9,483 s each on 4 vCPUs (AMD EPYC).", "a learned potential's quench of 6 small cells in LAMMPS (80 atoms): 306 s on 4 vCPUs (AMD EPYC).", "r²SCAN-D3 relaxation, 6 runs (78 to 80 atoms): 108 to 308 s each on 16 vCPUs (AMD EPYC, Intel Xeon).", "r²SCAN-D3 single point, 6 runs (78 to 80 atoms): 7 to 16 s each on 16 vCPUs (AMD EPYC, Intel Xeon).", "HSE06 single point, 6 runs (78 to 80 atoms): 20 to 50 s each on 16 vCPUs (AMD EPYC, Intel Xeon)."]}